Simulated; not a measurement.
{"formula": "ZrCrSi", "space_group": "Pnma", "property": "relaxed structure and formation energy", "method": {"name": "r²SCAN", "program": "dft", "known_error": "On magnetic metals in our tests, it missed measured formation enthalpies by 0.08 eV per atom and volumes by 2% on average."}, "notes": ["A learned potential took the relaxation's first steps, and DFT finished it. No distortion of lower symmetry was looked for, except any that an order of spins or orbitals brings, so the crystal may be unstable against one.", "The hull is built from a list of measured and predicted phases of these elements, in the same method. Most of those were relaxed by a learned potential and then loosely by DFT, which in a few left the potential's cell as it was.", "In our tests the cohesive energies of 22 transition metals missed by 0.4 eV per atom on average, and a compound carries its elements' errors in proportion.", "The states at the Fermi level are averaged over about 0.1 eV.", "The formation energy is relative to ω-Zr (lower in r²SCAN than its usual form), antiferromagnetic bcc Cr and diamond Si.", "A real form can lie above another if it is made at high pressure or temperature. DFT can also misrank two forms, as r²SCAN puts rutile above anatase, and hcp Co above bcc.", "r²SCAN puts the magnetic metals Cr, Fe and Co too low in energy beside many of their compounds, so one that has been made can seem unstable, most of all where that element is among its competing phases. In our tests, the formation energies of CoSb, Co₂P, Zr₂Co, HfCo₂, FeGe, FeSi and Cr₃Si lay about 0.1 to 0.2 eV per atom above measured ones, but those of Pt's alloys with Cr or Fe (CrPt₃, FePt, FePt₃ and Fe₃Pt) lay about as far below.", "r²SCAN can give a metal moments that are too large, or that the real one lacks, and can choose the wrong order.", "r²SCAN's large moments on Cr made several metals' volumes over 5% too large in our tests."], "values": {"formation_energy_eV_per_atom": -0.633, "energy_above_hull_meV_per_atom": 25, "cohesive_energy_eV_per_atom": 5.25, "band_gap_eV": 0.0, "states_at_fermi_level_per_eV_per_atom": 0.58, "unenhanced_sommerfeld_coefficient_mJ_per_K2_per_mol_of_atoms": 1.36, "density_g_per_cm3": 5.77, "volume_Å3_per_atom": 16.43, "magnetic_order": "antiferromagnetic", "kind_of_order_is_decided_in_this_method": true, "net_moment_μB_per_formula_unit": 0.0, "dimensions_of_bonding": 3, "is_polar": false, "nearest_neighbours_Å": {"Cr–Si": 2.51, "Zr–Si": 2.73}, "neighbours": {"Zr": "5 Si (2 at 2.73, 2 at 2.77 and 1 at 2.88 Å), 6 Cr at 3.04 to 3.25 Å and 4 Zr (2 at 3.31 and 2 at 3.59 Å)", "Cr": "4 Si (2 at 2.51, 1 at 2.55 and 1 at 2.58 Å), 2 Cr at 2.72 Å and 6 Zr at 3.04 to 3.25 Å", "Si": "4 Cr (2 at 2.51, 1 at 2.55 and 1 at 2.58 Å) and 5 Zr (2 at 2.73, 2 at 2.77 and 1 at 2.88 Å)"}, "shortest_distances_of_other_pairs_Å": {"Si–Si": 3.7}, "lowest_mixture_of_other_formulas": [{"formula": "ZrSi", "space_group": "Cmcm", "share_of_atoms": 0.667, "formation_energy_eV_per_atom": -0.98, "structure_is_from": "the Materials Project"}, {"formula": "Cr", "share_of_atoms": 0.333}], "energy_above_that_mixture_meV_per_atom": 21}, "structure": {"cell": {"a": 6.721, "b": 3.7, "c": 7.93}, "sites": [["Zr", "4c", 0.0324, 0.25, 0.1709], ["Cr", "4c", 0.1309, 0.25, 0.5586], ["Si", "4c", 0.2632, 0.25, 0.8643]], "relaxed_in": "r²SCAN", "before_relaxation": {"source": "a calculated one from the Materials Project", "space_group": "Pnma", "cell": {"a": 6.741, "b": 3.52, "c": 7.888}, "sites": [["Zr", "4c", 0.0405, 0.25, 0.1707], ["Cr", "4c", 0.1224, 0.25, 0.5582], ["Si", "4c", 0.2611, 0.25, 0.8674]]}}, "notes_on_the_results": {"notes": ["The crystal lies 25 meV per atom above another structure of this formula, one built by analogy with a form of ZrVSi, in space group P4/nmm. That structure has a formation energy of −0.658 eV per atom and 16.6 Å³ per atom, and is listed with 6 atoms in its primitive cell. On its own mesh of k-points, that structure's gap is zero in r²SCAN.", "The relaxed crystal is itself among the listed phases, one from the Materials Project, and the Materials Project or the COD lists a sample in its space group."]}, "run_times": {"relaxation_and_ground_state": ["r²SCAN single point, 6 runs (12 atoms): from 8 s (270 k-points, light settings) to 32 s (54 k-points, spin-polarised) on 4 vCPUs, summing to 91 s.", "r²SCAN single point, 27 runs (spin-polarised): from 8 s (12 atoms, 216 k-points, light settings) to 4.2 min (24 atoms, 128 k-points, light settings) on 16 vCPUs, summing to 20 min.", "r²SCAN relaxation, 10 runs (spin-polarised): from 41 s (12 atoms, 216 k-points, 2 steps) to 2.6 min (24 atoms, 96 k-points, 10 steps) on 16 vCPUs, summing to 14 min.", "r²SCAN single point with band energies (12 atoms, 480 k-points, bands at 204 k-points, spin-polarised): 73 s on 16 vCPUs (AMD EPYC).", "Together these used 9.4 vCPU-hours."]}}